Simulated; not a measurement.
{"formula": "Mn2Ru", "space_group": "P6_3/mmc", "property": "Mössbauer parameters", "of": {"nucleus": "99Ru"}, "method": {"name": "r²SCAN", "program": "dft", "known_error": "In our tests its isomer shifts missed 11 measured ones by 0.06 mm/s on average, of a range of 1.9."}, "notes": ["The parameters are for atoms at rest. Velocities are for the γ ray of 89.4 keV. The coupling is eQVzz, for the excited level's tabulated quadrupole moment Q of +231 mb (Stone, IAEA, INDC(NDS)-0833, 2021).", "The hyperfine field rests on the calculated magnetic order, leaves out its orbital and dipolar parts, which can be as large, and isn't given as a value. In our tests on two oxides, with parallel spins, it was 0.9 and 2.9 times the measured one.", "The isomer shift is against Ru metal, from the density at the nucleus by a straight line that is fitted to the measured shifts of 11 sites. Four of those are complex ions, which we calculated in salts of our own choice. We haven't compared this nucleus's calculated couplings with measured ones.", "The gradients are those of the magnetic state, whose order, uneven filling of the orbitals or slight distortion can give a site a gradient or an asymmetry that the structure's symmetry forbids.", "The remaining notes are on the crystal's structure and ground state.", "A non-collinear magnetic order, of which none was calculated, may be lower.", "r²SCAN can give a metal moments that are too large, or that the real one lacks, and can choose the wrong order."], "caution": "The crystal's structure or ground state is in some doubt; see the notes after the results.", "structure": {"cell": {"a": 4.79, "c": 7.741}, "sites": [["Mn", "2a", 0, 0, 0], ["Mn", "6h", 0.1737, 0.3474, 0.25], ["Ru", "4f", "1/3", "2/3", 0.5706]], "relaxed_in": "r²SCAN", "starting_structure": "a calculated one from the Open Quantum Materials Database"}, "values": {"sites": {"Ru": {"isomer_shift_mm_per_s": -0.2, "quadrupole_coupling_mm_per_s": 0.15, "Vzz_1e21_V_per_m2": 1.92, "asymmetry": 0.27, "Vzz_axis": "towards a neighbouring Mn", "contact_hyperfine_field_T": null}}}, "ground_state": {"method": "r²SCAN", "program": "dft", "energy_above_hull_meV_per_atom": 222, "magnetic_order": "antiferromagnetic"}, "notes_on_the_results": {"notes": ["At Ru the calculation gives a contact hyperfine field of size 2.9 T.", "By Löwdin's projections, Ru's d orbitals hold 7.39 electrons, and dxy + dx²−y² − (dxz + dyz)/2 − dz² is +0.02, with z along the axis of Vzz. These counts move charge from anions to cations, so they compare only between sites with like neighbours, and to about 0.03 electron. A positive imbalance makes Vzz more positive, but uneven p orbitals, which aren't counted, often outweigh it.", "The remaining notes are on the crystal's structure and ground state.", "In its magnetic order, a distortion strains the crystal by up to 0.9% and shifts atoms by up to 0.04 Å, which is averaged out in the structure that is given."]}, "run_times": {"this_property": ["r²SCAN single point with electric field gradients, 2 runs (24 atoms, spin-polarised): 57 s (300 k-points) and 2.1 min (600 k-points) on 16 vCPUs.", "r²SCAN single point (24 atoms, 300 k-points, spin-polarised): 2.3 min on 16 vCPUs (Intel Xeon).", "Together these used 87 vCPU-minutes."]}}